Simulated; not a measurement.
{"formula": "YTaO4", "space_group": "P2/c", "property": "relaxed structure and ground state", "method": {"name": "rVV10", "program": "VASP 6.6.1", "in_general": "The crystal is relaxed with density functional theory in VASP, a plane-wave PAW code, using rVV10, a nonlocal van der Waals functional, with spin. DFT starts from a learned potential's guess (PET-MAD or PET-OMat) where that lies near the starting structure, and from the starting structure too where the guess goes far. A few collinear magnetic orders are tried wherever a moment survives, and the relaxation keeps the starting symmetry unless such an order lowers it. All this is at 0 K, for perfectly ordered crystals, without zero-point energy, spin–orbit coupling or a Hubbard U. VASP gives the energies, forces and stresses, and our own optimiser moves the atoms and the cell, with the stress corrected for the finite cutoff."}, "values": {"volume_Å3_per_atom": 12.64, "density_g_per_cm3": 7.31, "formation_energy_eV_per_atom": -3.486, "band_gap_eV": 3.97, "least_direct_gap_eV": 4.34, "magnetic_order": "none"}, "structure": {"cell": {"a": 5.163, "b": 5.515, "c": 5.359, "beta": 96.24}, "sites": [["Y", "2e", 0, 0.2334, 0.25], ["Ta", "2f", 0.5, 0.6962, 0.25], ["O", "4g", 0.2508, 0.0825, 0.5976], ["O", "4g", 0.2674, 0.436, 0.9935]], "relaxed_in": "rVV10", "starting_structure": "a measured one from the Crystallography Open Database", "before_relaxation": {"space_group": "P2/c", "cell": {"a": 5.111, "b": 5.451, "c": 5.298, "beta": 96.45}, "sites": [["Y", "2e", 0, 0.2342, 0.25], ["Ta", "2f", 0.5, 0.6944, 0.25], ["O", "4g", 0.252, 0.084, 0.602], ["O", "4g", 0.268, 0.434, 0.989]]}}, "measured": ["Measured at an unlisted temperature: a = 5.111 Å, b = 5.451 Å, c = 5.298 Å and β = 96.45° (Brixner and Chen, Journal of the Electrochemical Society 130, 2435, 1983; COD 1535553). The relaxed volume is 3.4% larger. In the measured cell, the relaxed fractional coordinates put every atom within 0.03 Å of its measured place."], "notes_on_the_results": {"notes": ["Relaxed YTaO₄: space group P2/c, 12 atoms in the primitive cell, 12.64 Å³ per atom, 7.31 g/cm³", "Neighbours: Y has 8 O at 2.31 to 2.56 Å. Ta has 6 O (2 at 1.89, 2 at 2.00 and 2 at 2.24 Å). O1 has 1 Ta at 1.89 Å and 2 Y at 2.31 and 2.37 Å. O2 has 2 Ta at 2.00 and 2.24 Å and 2 Y at 2.34 and 2.56 Å. The shortest Ta–Ta distance is 3.44 Å, Y–Ta 3.53 Å and Y–Y 3.72 Å.", "Formation energy: −3.486 eV per atom, from hcp Y (space group P6_3/mmc), bcc Ta (space group Im-3m) and O₂ molecules.", "Magnetism: no moments survive from a start with parallel spins.", "Band gap (rVV10): 3.97 eV, indirect, from Γ to a point near k = (0.34, 0.5, 0.35). The least direct gap is 4.34 eV, at a point near k = (0.25, 0.29, 0.28). Here k is in the reciprocal axes of the conventional cell."]}, "run_times": {"this_calculation": ["VASP, rVV10 single point, 2 runs (12 atoms): 1.9 min (36 k-points, spin-polarised, light settings) and 2.2 min (150 k-points) on 16 vCPUs (AMD EPYC).", "The learned potential PET-OMat, finite-difference Hessian to precondition DFT's relaxation (12 atoms): 13 s on 4 vCPUs (AMD EPYC).", "VASP, rVV10 relaxation (12 atoms, 36 k-points, 6 steps): 4.0 min on 16 vCPUs (AMD EPYC).", "VASP, rVV10 single point with band energies (12 atoms, 60 k-points, bands at 231 k-points): 7.9 min on 16 vCPUs (AMD EPYC).", "Together these used 4.3 vCPU-hours."]}}